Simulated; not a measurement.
{"formula": "SrIr2", "space_group": "Fd-3m", "property": "phonon spectrum", "method": {"name": "harmonic phonons by finite displacements in r²SCAN", "program": "The DFT code for the forces and phonopy 4.13 for the interpolation, with our own scripts for the force constants and sums", "known_error": "In our tests on crystals that r²SCAN makes magnetic metals, the highest optical frequency at Γ, without any longitudinal shift, was typically 4% from the measured one and at worst 19% (12 crystals), but it gave a stable ferromagnet (hcp Co) a large imaginary mode in two programs."}, "notes": ["The force constants are from frozen waves at 3 distinct wavevectors, on a superlattice that is at least 10 Å across.", "The electrons are smeared by 0.15 eV, which weakens any anomaly that comes from the Fermi surface.", "The sums over the modes are given whether or not the crystal survives to each temperature, and leave out anharmonicity, thermal expansion, the electrons' part and the spins' part.", "The k-points can move a metal's low modes far: in our tests a denser mesh raised one by half in one metal, and made a large imaginary one real in another.", "The spectrum is that of this magnetic state, and weak moments that the real metal lacks could hide an instability.", "An instability that the Fermi surface causes between the calculated wavevectors could be missed, as could a weak one to a uniform strain.", "The Debye temperature is that of a Debye spectrum with the same mean frequency, and can lie far from the usual one, which rests on the sound waves.", "The dispersion's lines are in the reciprocal axes of the conventional cell, and run from Γ up to the wave that doubles the primitive cell. A point with * is interpolated, which is least sure for the lowest branches, and can make a real mode imaginary.", "The values leave out spin–orbit coupling.", "The remaining notes are on the crystal's structure and ground state.", "A real form can lie above another if it is made at high pressure or temperature. DFT can also misrank two forms, as r²SCAN puts rutile above anatase, and hcp Co above bcc."], "caution": "The crystal's structure or ground state is in some doubt; see the notes after the results.", "structure": {"origin_choice": 2, "cell": {"a": 7.7}, "sites": [["Sr", "8a", 0.125, 0.125, 0.125], ["Ir", "16d", 0.5, 0.5, 0.5]], "relaxed_in": "r²SCAN", "starting_structure": "a calculated one from the Materials Project"}, "values": {"has_imaginary_modes": false, "highest_frequency_cm-1": 188, "optical_frequencies_at_gamma_cm-1": [12, 12, 12, 64, 64, 100, 100, 100, 153, 153, 153, 166, 166, 166, 188], "frequencies_at_zone_boundary_cm-1": {"L": [22, 22, 68, 68, 79, 79, 91, 100, 100, 102, 136, 142, 143, 143, 166, 169, 177, 177], "X": [73, 73, 81, 81, 90, 90, 104, 104, 104, 104, 123, 123, 145, 145, 155, 155, 185, 185]}, "dispersion_cm-1": {"(ζ, 0, 0)": {"ζ = 0": [0, 0, 0, 12, 12, 12, 64, 64, 100, 100, 100, 153, 153, 153, 166, 166, 166, 188], "ζ = 1/4*": [26, 26, 38, 40, 40, 45, 60, 69, 100, 100, 102, 146, 146, 150, 167, 172, 172, 186], "ζ = 1/2*": [50, 50, 53, 68, 72, 72, 81, 86, 100, 100, 105, 135, 135, 143, 166, 179, 179, 181], "ζ = 3/4*": [59, 71, 71, 82, 89, 89, 94, 102, 102, 107, 121, 126, 126, 142, 160, 171, 184, 184], "ζ = 1": [73, 73, 81, 81, 90, 90, 104, 104, 104, 104, 123, 123, 145, 145, 155, 155, 185, 185]}, "(ζ, ζ, 0)": {"ζ = 0": [0, 0, 0, 12, 12, 12, 64, 64, 100, 100, 100, 153, 153, 153, 166, 166, 166, 188], "ζ = 1/4*": [28, 32, 38, 50, 57, 60, 71, 73, 100, 101, 101, 141, 142, 150, 170, 173, 174, 185], "ζ = 1/2*": [44, 55, 61, 69, 78, 87, 97, 99, 102, 105, 120, 129, 140, 142, 170, 175, 176, 177], "ζ = 3/4*": [60, 73, 82, 82, 86, 87, 96, 103, 105, 108, 120, 129, 141, 156, 156, 162, 179, 183], "ζ = 1": [73, 73, 81, 81, 90, 90, 104, 104, 104, 104, 123, 123, 145, 145, 155, 155, 185, 185]}, "(ζ, ζ, ζ)": {"ζ = 0": [0, 0, 0, 12, 12, 12, 64, 64, 100, 100, 100, 153, 153, 153, 166, 166, 166, 188], "ζ = 1/8*": [19, 19, 28, 28, 37, 49, 65, 65, 100, 100, 100, 145, 150, 150, 169, 169, 170, 187], "ζ = 1/4*": [28, 28, 46, 46, 69, 70, 70, 91, 101, 101, 101, 136, 146, 146, 173, 173, 173, 183], "ζ = 3/8*": [26, 26, 61, 61, 78, 78, 87, 100, 100, 102, 122, 136, 143, 143, 169, 176, 176, 176], "ζ = 1/2": [22, 22, 68, 68, 79, 79, 91, 100, 100, 102, 136, 142, 143, 143, 166, 169, 177, 177]}}, "density_of_states": {"bin_width_cm-1": 10, "percent_of_modes": [0, 0, 1, 2, 3, 4, 6, 8, 9, 8, 15, 1, 5, 7, 7, 3, 6, 10, 5]}, "mean_frequency_cm-1": 112, "mean_frequency_by_element_cm-1": {"Sr": 144, "Ir": 97}, "debye_temperature_of_the_mean_frequency_K": 216, "widest_gap_cm-1": 0, "zero_point_energy_meV_per_atom": 20.9, "vibrational_free_energy_meV_per_atom": {"50 K": 20, "100 K": 13, "200 K": -14, "298 K": -53, "600 K": -216, "1000 K": -493}, "vibrational_entropy_J_per_K_mol_atoms": {"50 K": 6.7, "100 K": 17.9, "200 K": 33.1, "298 K": 42.7, "600 K": 59.9, "1000 K": 72.6}, "isochoric_heat_capacity_J_per_K_mol_atoms": {"50 K": 11.9, "100 K": 19.9, "200 K": 23.5, "298 K": 24.3, "600 K": 24.8, "1000 K": 24.9}, "isochoric_specific_heat_at_298_K_J_per_g_K": 0.154, "mean_on_site_force_constant_N_per_m": {"Sr": 114, "Ir": 121}, "rms_displacement_along_one_axis_at_298_K_Å": {"Sr": 0.083, "Ir": 0.083}, "rms_displacement_along_one_axis_at_0_K_Å": {"Sr": 0.039, "Ir": 0.033}}, "measured": ["Measured: Debye temperature 214 K (cubic Laves phase C15 (MgCu2 type), ceramic, calorimetric, specific heat)."], "ground_state": {"method": "r²SCAN", "program": "dft", "energy_above_hull_meV_per_atom": 52, "magnetic_order": "ferromagnetic"}, "notes_on_the_results": {"notes": ["The zone's boundary is listed only where a wave doubles the cell. The softest mode there has 91% of its kinetic energy on Ir, and moves the atoms mostly across the wavevector. Ir moves furthest.", "The spectrum has no gap wider than 6 cm⁻¹.", "The forces are those of its calculated ferromagnetic order at 0 K.", "The remaining notes are on the crystal's structure and ground state.", "The crystal lies 52 meV per atom above another structure of this formula, one from our own calculations in space group P4_132.", "DFT often gives a metal weak moments that the real one lacks, so this one's may not be real.", "Spin–orbit coupling takes the ground state's density of states at the Fermi level from 0.63 to 0.91 per eV per atom. So large a change may come from a sharp peak, and is then unreliable.", "Spin–orbit coupling takes the ground state's largest spin moment from 0.26 to 0.15 μB."]}, "run_times": {"this_property": ["r²SCAN single point (6 atoms, 10×10×10 k-mesh, spin-polarised): 18 s on 4 vCPUs (AMD EPYC).", "r²SCAN single point, 7 runs (spin-polarised): from 43 s (6 atoms, 10×10×10 k-mesh) to 1.8 min (12 atoms, 500 k-points) on 16 vCPUs (AMD EPYC), summing to 10 min.", "phonopy, phonon spectrum and thermal properties from given force constants (6 atoms): 2 s on 4 vCPUs (AMD EPYC).", "phonopy, phonon density of states from given force constants (6 atoms): 2 s on 4 vCPUs (AMD EPYC).", "phonopy, phonon dispersion from given force constants (6 atoms): 2 s on 4 vCPUs (AMD EPYC).", "Together these used 2.7 vCPU-hours."]}}